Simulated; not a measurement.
{"formula": "LaAu3Zn2", "space_group": "Cmcm", "property": "relaxed structure and formation energy", "method": {"name": "r²SCAN", "program": "our DFT code", "known_error": "On alloys and other crystals with few anions or none in our tests, it missed measured formation enthalpies by 0.05 eV per atom and volumes by 1.5% on average. Its competing phases and elements may have used any of our builds. Put on one zero, their energies agreed within 0.13 meV per atom in nine of ten, but about one magnetic run in fifty ended in another state."}, "notes": ["A learned potential took the relaxation's first steps, and DFT finished it. No distortion of lower symmetry was looked for, except any that an order of spins or orbitals brings, so the crystal may be unstable against one.", "The values with spin–orbit coupling rest on a further run, with no atom moved. All the others leave it out. In our tests on six compounds, our DFT code and VASP differed by 0.01 eV per atom on average in the coupling's effect on the formation energy.", "The hull is built from a list of measured and predicted phases of these elements, in the same method. Most of those were relaxed by a learned potential and then loosely by DFT, which in a few left the potential's cell as it was.", "In our tests the cohesive energies of 22 transition metals missed by 0.4 eV per atom on average, and a compound carries its elements' errors in proportion.", "The states at the Fermi level are averaged over about 0.1 eV.", "A label such as Au1 counts that element's sites, in the structure's order.", "The formation energy is relative to double hcp La, fcc Au and hcp Zn.", "Our list of phases has no other structure of this formula, so none was compared."], "values": {"formation_energy_eV_per_atom": -0.587, "energy_above_hull_meV_per_atom": 33, "cohesive_energy_eV_per_atom": 3.44, "band_gap_eV": 0.0, "states_at_fermi_level_per_eV_per_atom": 0.37, "unenhanced_sommerfeld_coefficient_mJ_per_K2_per_mol_of_atoms": 0.88, "density_g_per_cm3": 11.77, "volume_Å3_per_atom": 20.23, "magnetic_order": "none", "formation_energy_with_spin_orbit_eV_per_atom": -0.603, "band_gap_with_spin_orbit_eV": 0.0, "states_at_fermi_level_with_spin_orbit_per_eV_per_atom": 0.42, "dimensions_of_bonding": 3, "is_polar": false, "nearest_neighbours_Å": {"Au–Zn": 2.55, "La–Au": 3.17}, "neighbours": {"La": "11 Au (9 at 3.17 to 3.50 and 2 at 4.01 Å) and 8 Zn (4 at 3.60 and 4 at 3.77 Å)", "Au1": "4 Zn at 2.67 Å, 4 Au (2 at 2.74 and 2 at 2.84 Å) and 3 La (1 at 3.17 and 2 at 3.50 Å)", "Au2": "4 Zn (2 at 2.55 and 2 at 2.89 Å), 3 Au (1 at 2.74 and 2 at 3.14 Å) and 4 La (2 at 3.25, 1 at 3.42 and 1 at 4.01 Å) [1 more Au at 3.64 Å]", "Zn": "6 Au (2 at 2.55, 2 at 2.67 and 2 at 2.89 Å), 2 Zn at 2.68 Å and 2 La at 3.60 Å"}, "lowest_mixture_of_other_formulas": [{"formula": "La2Au6Zn3", "space_group": "R-3c", "share_of_atoms": 0.856, "formation_energy_eV_per_atom": -0.661, "structure_is_by_analogy": true}, {"formula": "LaAu4Zn9", "space_group": "I4/mcm", "share_of_atoms": 0.078, "formation_energy_eV_per_atom": -0.386, "structure_is_by_analogy": true}, {"formula": "LaAu2Zn9", "space_group": "I4_1/amd", "share_of_atoms": 0.067, "formation_energy_eV_per_atom": -0.356, "structure_is_from": "Alexandria"}], "energy_above_that_mixture_meV_per_atom": 33}, "structure": {"cell": {"a": 10.279, "b": 8.799, "c": 5.369}, "sites": [["La", "4c", 0, 0.1923, 0.25], ["Au", "4c", 0, 0.5529, 0.25], ["Au", "8g", 0.1769, 0.786, 0.25], ["Zn", "8e", 0.2803, 0, 0]], "relaxed_in": "r²SCAN", "before_relaxation": {"source": "a calculated one from the Alexandria database", "space_group": "Cmcm", "cell": {"a": 10.24, "b": 9.048, "c": 5.395}, "sites": [["La", "4c", 0, 0.197, 0.25], ["Au", "4c", 0, 0.5506, 0.25], ["Au", "8g", 0.1765, 0.7836, 0.25], ["Zn", "8e", 0.2755, 0, 0]]}}, "notes_on_the_results": {"notes": ["No lower state came from starting with parallel or opposed spins."]}, "run_times": {"relaxation_and_ground_state": ["The learned potential PET-MAD, first guess at the structure, which DFT may not use (12 atoms): 10 s on 4 vCPUs (AMD EPYC).", "Our DFT code, r²SCAN single point, 7 runs (12 atoms): from 13 s (128 k-points, light settings) to 39 s (360 k-points) on 4 vCPUs (AMD EPYC), summing to 3.0 min.", "Our DFT code, r²SCAN single point, 4 runs (24 atoms, spin-polarised, light settings): from 17 s (64 k-points) to 24 s (4×4×4 k-mesh) on 16 vCPUs (AMD EPYC), summing to 81 s.", "Our DFT code, r²SCAN relaxation (12 atoms, 180 k-points, 6 steps): 12 s on 16 vCPUs (AMD EPYC).", "Our DFT code, r²SCAN single point with band energies (12 atoms, 192 k-points, bands at 171 k-points): 11 s on 16 vCPUs (AMD EPYC).", "Our DFT code, r²SCAN single point with density of states (12 atoms, 90 k-points, 720-point k-mesh for the density of states): 12 s on 16 vCPUs (AMD EPYC).", "Our DFT code, r²SCAN+SOC single point with density of states (12 atoms, 90 k-points, 720-point k-mesh for the density of states): 44 s on 16 vCPUs (AMD EPYC).", "Together these used 56 vCPU-minutes."]}}